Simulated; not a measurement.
{"formula": "Pd2OF2", "space_group": "P1", "property": "band gap", "method": {"name": "HSE06, without phonons or spin–orbit coupling, but for the values that name the coupling", "program": "dft", "known_error": "We have no test on such crystals, and in our tests on nine compounds of Pd, Pt or Ir without moments, none an oxide, fluoride or chloride, HSE06 missed the measured gap by 0.3 eV on average, either way."}, "notes": ["HSE06's band edges were sought on its k-mesh, at points where the ground state's bands lie at or near their edges, and where its own levels pointed to a narrower gap. So a place that symmetry doesn't fix is usually taken from those bands, and is only rough.", "The change that spin–orbit coupling makes to the gap is from HSE06 made self-consistent with it.", "Coordinates of k are in the reciprocal axes of the conventional cell."], "caution": "The crystal's structure or ground state is in some doubt; see the notes after the results.", "values": {"band_gap_eV": 1.28, "gap_type": "indirect", "valence_top_at": "zone-boundary point k = (0, 0, 0.5)", "conduction_bottom_at": "near k = (0.41, 0.45, 0.22)", "least_direct_gap_eV": 1.5, "least_direct_gap_at": "near k = (0.43, 0.43, 0.25)", "band_gap_with_spin_orbit_eV": 1.28, "conduction_bottom_with_spin_orbit_at": "near k = (0.4, 0.4, 0.13)", "least_direct_gap_with_spin_orbit_eV": 1.48}, "structure": {"cell": {"a": 4.698, "b": 5.317, "c": 5.832, "alpha": 77.74, "beta": 72.34, "gamma": 82.44}, "sites": [["Pd", "1a", 0, 0, 0], ["Pd", "1a", 0.1703, 0.5443, 0.6361], ["Pd", "1a", 0.4435, 0.3321, 0.9977], ["Pd", "1a", 0.684, 0.0355, 0.6287], ["O", "1a", 0.8459, 0.2898, 0.7746], ["O", "1a", 0.8827, 0.7715, 0.8281], ["F", "1a", 0.0348, 0.2498, 0.2081], ["F", "1a", 0.1801, 0.7157, 0.1953], ["F", "1a", 0.4566, 0.2985, 0.4303], ["F", "1a", 0.5204, 0.7744, 0.5094]], "relaxed_in": "r²SCAN", "starting_structure": "a calculated one from the Open Quantum Materials Database"}, "ground_state": {"method": "r²SCAN", "program": "dft", "energy_above_hull_meV_per_atom": 134, "band_gap_eV": 0.21, "magnetic_order": "none"}, "notes_on_the_results": {"notes": ["The remaining notes are on the crystal's structure and ground state.", "Another structure of this formula, one from OQMD in space group I4_1/amd, lies 26 meV per atom below the crystal."]}, "run_times": {"this_property": ["HSE06 single point with band energies, 2 runs (10 atoms): 31 s (75 k-points, bands at 11 k-points) and 38 s (112 k-points, bands at 8 k-points) on 16 vCPUs (AMD EPYC).", "r²SCAN+SOC single point with band energies (10 atoms, 96 k-points, with a search for the band edges over many further k-points): 17 s on 16 vCPUs (AMD EPYC).", "HSE06+SOC single point with band energies (10 atoms, 75 k-points, bands at 4 k-points): 3.4 min on 16 vCPUs (AMD EPYC).", "Together these used 77 vCPU-minutes."]}}